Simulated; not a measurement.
{"formula": "LiPd2Ge", "space_group": "Fm-3m", "property": "electron–phonon coupling and superconductivity", "method": {"name": "An attempt at harmonic phonons and their coupling to the electrons by linear response in r²SCAN, without spin–orbit coupling", "program": "dft", "known_error": "In our tests, several metals that have been made had an imaginary phonon in PBEsol, and of the 48 that didn't, three had one in r²SCAN."}, "values": {"electron_phonon_coupling_lambda": null, "superconducting_temperature_K": null}, "structure": {"cell": {"a": 6.025}, "sites": [["Li", "4a", 0, 0, 0], ["Pd", "8c", 0.25, 0.25, 0.25], ["Ge", "4b", 0.5, 0.5, 0.5]], "relaxed_in": "r²SCAN", "starting_structure": "a calculated one from the Materials Project"}, "measured": ["The measured superconducting critical temperature is 1.96 K (quoted by Ahmad et al., arXiv:2409.20221, 2024)."], "ground_state": {"method": "r²SCAN", "program": "dft", "energy_above_hull_meV_per_atom": 0, "magnetic_order": "none"}, "notes_on_the_results": {"notes": ["No value is given. In r²SCAN it has an imaginary harmonic phonon, of 0.7i meV at q = (0.33, 0.33, 0) in the reciprocal axes of the cell that is given, which is small enough to be an error of the meshes or the functional. In that phonon, Pd has 54% of the atoms' mean square displacement, Li 23% and Ge 23%. Of the mean square motion between Pd and its nearest neighbours (Ge and Li), nearly all is across the bonds. There were 5 runs, in which the phonons' mesh, the k-points and the Fermi surface's mesh stood for supercells of the following widths. At 13, 38 and 102 Å, some phonons came out imaginary between the calculated wavevectors. At 17, 34 and 111 Å, the same happened. At 21, 43 and 111 Å, the same happened. At 26, 51 and 111 Å, a calculated phonon was imaginary, at 0.5i meV. At 26, 77 and 111 Å, a calculated phonon was imaginary, at 0.7i meV."]}, "run_times": {"this_property": ["r²SCAN single point (4 atoms, 6×6×6 k-mesh): 4 s on 4 vCPUs (Intel Xeon).", "r²SCAN relaxation, 2 runs (4 atoms, 4 steps): 7 s (9×9×9 k-mesh) and 19 s (16×16×16 k-mesh) on 4 vCPUs (Intel Xeon).", "r²SCAN DFPT electron–phonon coupling with its ground state, Boltzmann resistivity and Eliashberg equations, completed despite an imaginary phonon, 2 runs (4 atoms): 5.6 min (8×8×8 k-mesh, 4×4×4 q-mesh, 26×26×26 fine k- and q-mesh) and 8.6 min (9×9×9 k-mesh, 3×3×3 q-mesh, 24×24×24 fine k- and q-mesh) on 16 vCPUs (Intel Xeon).", "r²SCAN DFPT electron–phonon coupling with its ground state, Boltzmann resistivity and Eliashberg equations, completed despite an imaginary phonon, 3 runs (4 atoms, 26×26×26 fine k- and q-mesh): from 6.1 min (10×10×10 k-mesh, 5×5×5 q-mesh) to 10 min (18×18×18 k-mesh, 6×6×6 q-mesh) on 60 vCPUs (Intel Xeon), summing to 23 min.", "Together these used 27 vCPU-hours."]}}